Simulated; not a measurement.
{"formula": "Rb2Tc3Se6", "space_group": "C2/c", "property": "spin–orbit splittings at the band edges", "method": {"name": "r²SCAN with spin–orbit coupling", "program": "dft", "known_error": "In our tests on 11 semiconductors with no atom heavier than tellurium, r²SCAN's split-off energies were typically 5% under the measured ones (in Carrier and Wei, arXiv:cond-mat/0403409), while its gaps are usually too narrow, and its spin splittings have had only one test against measurement (Sakano et al., arXiv:1205.3005)."}, "notes": ["The bands, and so the gap, were made self-consistent with spin–orbit coupling, with no atom moved.", "The crystal has an inversion, which with time reversal keeps every level twofold, so no band's spins are split.", "Coordinates of k are in the reciprocal axes of the conventional cell."], "caution": "The crystal's structure or ground state is in some doubt; see the notes after the results.", "values": {"r²SCAN_gap_without_the_coupling_eV": 1.08, "r²SCAN_gap_with_the_coupling_eV": 1.06, "valence_top_at": "zone-boundary point k = (1, 0, 0)", "conduction_bottom_at": "zone-boundary point k = (1, 0, 0)", "valence_spin_splitting_meV": 0, "valence_spin_splitting_coefficient_α_eV_Å": 0, "conduction_spin_splitting_meV": 0, "conduction_spin_splitting_coefficient_α_eV_Å": 0}, "structure": {"cell": {"a": 17.592, "b": 10.067, "c": 12.435, "beta": 91.29}, "sites": [["Rb", "4e", 0, 0.1245, 0.25], ["Rb", "4e", 0, 0.7241, 0.25], ["Rb", "8f", 0.1101, 0.2462, 0.0198], ["Tc", "8f", 0.1607, 0.3431, 0.4763], ["Tc", "8f", 0.2097, 0.1745, 0.6226], ["Tc", "8f", 0.2115, 0.1111, 0.4171], ["Se", "8f", 0.0336, 0.4645, 0.4207], ["Se", "8f", 0.0875, 0.131, 0.517], ["Se", "8f", 0.1506, 0.0787, 0.7986], ["Se", "8f", 0.1638, 0.4039, 0.6708], ["Se", "8f", 0.1678, 0.2817, 0.2817], ["Se", "8f", 0.2402, 0.4562, 0.9367]], "relaxed_in": "r²SCAN+rVV10", "starting_structure": "a calculated one from the Materials Project"}, "ground_state": {"method": "r²SCAN+rVV10", "program": "dft", "energy_above_hull_meV_per_atom": 0, "magnetic_order": "none"}, "notes_on_the_results": {"notes": ["Without the coupling, neither edge is a threefold level that lies clear of the other bands, so no split-off energy is given.", "The remaining notes are on the crystal's structure and ground state.", "At its size, the gap in r²SCAN+rVV10 is typically 20 to 40% too narrow, by our tests, and can be under half the real one."]}, "run_times": {"this_property": ["r²SCAN single point, 2 runs (44 atoms): 11 s (16 k-points) and 18 s (36 k-points) on 16 vCPUs (AMD EPYC).", "r²SCAN single point with band energies, 2 runs (44 atoms, 16 k-points): 24 s (bands at 13 k-points) and 2.1 min (bands at 32 k-points) on 16 vCPUs.", "r²SCAN+SOC single point with band energies (44 atoms, 16 k-points, with a search for the band edges over many further k-points): 89 s on 16 vCPUs (AMD EPYC).", "Together these used 72 vCPU-minutes."]}}